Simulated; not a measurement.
{"formula": "SrYb(CN2)Cl2", "space_group": "Cm", "property": "effective masses", "method": {"name": "r²SCAN without spin–orbit coupling or phonons, as the bare bands' conductivity masses, averaged over each edge's carriers at 300 K", "program": "The DFT code and BoltzTraP2 26.3.1"}, "notes": ["A carrier's mass is the harmonic mean over directions.", "The distance to the next band is the least at one k-point, among the states within 0.1 eV of the edge.", "Spin–orbit coupling on its heavy atoms can change the masses markedly.", "Values are capped at 50 mₑ. A heavier mass is only rough, and the interpolation's noise can make it far too light.", "r²SCAN puts ytterbium's filled 4f states too high, so the holes here may be theirs where a real crystal's aren't.", "Coordinates of k are in the reciprocal axes of the conventional cell.", "The remaining notes are on the crystal's structure and ground state.", "r²SCAN binds trivalent Yb too weakly, by about 0.6 eV for each Yb atom beyond its usual error, and divalent YbCl₂ by 0.4, in our tests against measurement.", "r²SCAN puts ytterbium's filled 4f states too high, so the real gap may be much wider than r²SCAN's.", "With spin–orbit coupling a gap in r²SCAN is usually too narrow, so it needn't be nearer the real one than the gap without."], "caution": "Some of these results are doubtful; see the notes after them.", "structure": {"cell": {"a": 9.501, "b": 4.101, "c": 7.108, "beta": 98.28}, "sites": [["Sr", "2a", 0, 0, 0], ["Yb", "2a", 0.3675, 0, 0.5423], ["C", "2a", 0.6816, 0, 0.7556], ["N", "2a", 0.5645, 0, 0.8098], ["N", "2a", 0.7986, 0, 0.7005], ["Cl", "2a", 0.0551, 0, 0.4266], ["Cl", "2a", 0.3114, 0, 0.1336]], "relaxed_in": "r²SCAN", "starting_structure": "a calculated one from the Open Quantum Materials Database"}, "values": {"electron_mass_mₑ": 0.51, "electron_masses_by_direction_mₑ": {"along b": 0.42, "at 8° from [101]": 0.48, "at 23° from c": 0.71}, "electron_density_of_states_mass_mₑ": 0.51, "effective_density_of_conduction_states_at_300_K_per_cm3": 9.2e+18, "conduction_bottom_at": "Γ", "distance_to_the_next_conduction_band_eV": 0.5, "hole_mass_mₑ": "over 50", "hole_masses_by_direction_mₑ": {"along a": "over 50", "along b": "over 50", "normal to the ab plane": "over 50"}, "hole_density_of_states_mass_mₑ": 46, "effective_density_of_valence_states_at_300_K_per_cm3": 7.8e+21, "valence_top_at": "zone-boundary point k = (1, 0, 0)", "distance_to_the_next_valence_band_eV": 0.0}, "ground_state": {"method": "r²SCAN", "program": "dft", "energy_above_hull_meV_per_atom": 24, "magnetic_order": "none"}, "notes_on_the_results": {"notes": ["Holes, whose edge lies at the zone-boundary point k = (1, 0, 0): 67 mₑ along a, 150 along b and 1700 normal to the ab plane, with a harmonic mean of 130. Their density-of-states mass, with all bands and valleys, is 45.8 mₑ. At the edge's own wavevector, the next band lies 0.05 eV lower. Among the states within 0.1 eV of the edge, that vertical distance falls to zero.", "The gap of these bands, 0.94 eV, is well under HSE06's, 2.97, so their edges may be other states than the real ones, or have other shapes."], "on_the_method": {"known_error": "We have no test on bands as narrow as its holes', whose masses depend strongly on the functional, and whose real carriers often hop as small polarons."}}, "run_times": {"this_property": ["r²SCAN single point with band energies, 2 runs (7 atoms, 192 k-points): 15 s (bands at 113 k-points) and 30 s (bands at 131 k-points) on 4 vCPUs.", "r²SCAN single point with band energies, 3 runs (7 atoms, 192 k-points): from 23 s to 25 s (both of those: bands at 320 k-points) on 16 vCPUs (Intel Xeon), summing to 72 s.", "BoltzTraP2, band interpolation and Boltzmann transport (7 atoms, 8 bands, 430 irreducible k-points): 9 s on 4 vCPUs (AMD EPYC).", "Together these used 23 vCPU-minutes."]}}